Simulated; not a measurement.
{"formula": "Ca2As2Te", "space_group": "I4/mmm", "property": "plasma frequency and Fermi velocity", "method": {"name": "r²SCAN+rVV10", "program": "The DFT code and BoltzTraP2 26.3.1", "known_error": "In our tests on 28 metals, its plasma frequencies missed the measured ones by 13% in the median and were mostly too high, most of all in the magnets Fe and FeSn, at 1.7 and 2.6 times the measured."}, "caution": "Some of these results are doubtful; see the notes after them.", "values": {"plasma_frequency_eV": null, "rms_fermi_velocity_1e5_m_per_s": null, "resistivity_times_mean_free_path_1e-16_ohm_m2": null}, "structure": {"cell": {"a": 3.936, "c": 16.334}, "sites": [["Ca", "4e", 0, 0, 0.3914], ["As", "4d", 0, 0.5, 0.25], ["Te", "2a", 0, 0, 0]], "relaxed_in": "r²SCAN+rVV10", "starting_structure": "a calculated one from the Alexandria database"}, "ground_state": {"method": "r²SCAN+rVV10", "program": "dft", "energy_above_hull_meV_per_atom": 110, "magnetic_order": "none"}, "notes_on_the_results": {"notes": ["The sums over the Fermi surface are at 300 K, without spin–orbit coupling. The plasma frequency is Drude's, unscreened. All electrons are taken to have one mean free path λ, which isn't calculated. Correlations that make electrons heavier are left out. The figures below failed a check, so they are only a guide, and aren't given as values.", "The plasma frequency is 6.54 eV in the ab plane and 0.34 along c, with a root mean square of 5.34. The root-mean-square velocity is 10.0 × 10⁵ m/s. On their own k-mesh, these sums have 0.27 states per eV and atom at the Fermi level.", "The resistivity times λ is 15.9 × 10⁻¹⁶ Ω m² in the ab plane and 1500 along c, with a harmonic mean of 23.7. A product of over 999 isn't given as a value, since it is only rough, and the k-mesh's noise can make it far too low.", "These figures fail our check of the slopes at some points, where the interpolated ones are about 12% too shallow."]}, "run_times": {"this_property": ["r²SCAN+rVV10 single point with band energies, 2 runs (5 atoms, 400 k-points): 14 s (bands at 65 k-points) and 21 s (bands at 157 k-points) on 4 vCPUs (Intel Xeon).", "r²SCAN+rVV10 single point with band energies, 17 runs (5 atoms, 400 k-points): from 4 s (bands at 320 k-points) to 36 s (bands at 3,284 k-points) on 16 vCPUs, summing to 4.0 min.", "BoltzTraP2, band interpolation and Boltzmann transport, 5 runs (5 atoms): from 7 s (3 bands, 65 irreducible k-points) to 69 s (4 bands, 2,669 irreducible k-points) on 4 vCPUs (AMD EPYC), summing to 1.8 min.", "BoltzTraP2, band interpolation and Boltzmann transport, 2 runs (5 atoms, 4 bands): 5.0 min (7,560 irreducible k-points) and 23 min (16,422 irreducible k-points) on 32 vCPUs (AMD EPYC).", "Together these used 16 vCPU-hours."]}}